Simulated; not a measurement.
{"formula": "BaBAsO5", "space_group": "P3_121", "property": "shifts of the vibrations at Γ with pressure", "method": {"name": "harmonic modes at Γ, from force constants by perturbation theory in r²SCAN, in cells with 2% less and more volume, with the shape and atoms relaxed", "program": "The DFT code, with our own scripts for the modes and their slopes", "known_error": "In our tests on 14 insulators without moments, half of 62 measured slopes, all under 10 cm⁻¹ per GPa, were met within 0.4, and nine in ten within 1.1."}, "notes": ["A Grüneisen parameter is −d ln ν/d ln V, and a slope is that times the frequency over the bulk modulus, both at zero pressure and 0 K.", "In our tests, two codes' Grüneisen parameters differed by up to 0.15 for lines above 170 cm⁻¹, and mostly by up to 0.4 for those from 90 to 150, and none under 90 was compared. For a line near 90 cm⁻¹ that pressure softens fast, they were −5.9 and −4.4.", "Polar modes are taken at their transverse frequencies.", "The remaining notes are on the crystal's structure and ground state.", "The gap in r²SCAN is typically 20 to 30% too narrow, by our tests."], "structure": {"cell": {"a": 7.32, "c": 7.122}, "sites": [["Ba", "3a", 0.3905, 0, "1/3"], ["B", "3a", 0.9037, 0, "1/3"], ["As", "3b", 0.3951, 0, "5/6"], ["O", "3b", 0.9715, 0, "5/6"], ["O", "6c", 0.1438, 0.3225, 0.023], ["O", "6c", 0.1508, 0.5845, 0.3151]], "relaxed_in": "r²SCAN", "starting_structure": "a measured one from the Crystallography Open Database"}, "values": {"highest_mode_slope_cm-1_per_GPa": 5.7, "highest_mode_gruneisen_parameter": 0.42, "least_gruneisen_parameter_of_modes_from_50_cm-1": -5.7, "modes": [{"frequency_cm-1": 55, "symmetry": "A2", "allowed_in": "infrared", "gruneisen_parameter": -5.7, "slope_cm-1_per_GPa": -3.8, "kinetic_energy_and_motion": "O 64%, As 35%"}, {"frequency_cm-1": 74, "symmetry": "A1", "allowed_in": "Raman", "gruneisen_parameter": 3.0, "slope_cm-1_per_GPa": 2.7, "kinetic_energy_and_motion": "Ba 99%"}, {"frequency_cm-1": 75, "symmetry": "E", "allowed_in": "Raman and infrared", "gruneisen_parameter": -2.5, "slope_cm-1_per_GPa": -2.3, "kinetic_energy_and_motion": "O 60%, Ba 24%"}, {"frequency_cm-1": 83, "symmetry": "E", "allowed_in": "Raman and infrared", "gruneisen_parameter": 2.7, "slope_cm-1_per_GPa": 2.7, "kinetic_energy_and_motion": "Ba 86%"}, {"frequency_cm-1": 88, "symmetry": "A2", "allowed_in": "infrared", "gruneisen_parameter": 2.5, "slope_cm-1_per_GPa": 2.7, "kinetic_energy_and_motion": "O 52%, Ba 33%"}, {"frequency_cm-1": 94, "symmetry": "E", "allowed_in": "Raman and infrared", "gruneisen_parameter": 0.8, "slope_cm-1_per_GPa": 1.0, "kinetic_energy_and_motion": "Ba 62%, O 30%"}, {"frequency_cm-1": 98, "symmetry": "A2", "allowed_in": "infrared", "gruneisen_parameter": 2.6, "slope_cm-1_per_GPa": 3.0, "kinetic_energy_and_motion": "O 58%, Ba 35%"}, {"frequency_cm-1": 114, "symmetry": "E", "allowed_in": "Raman and infrared", "gruneisen_parameter": 1.9, "slope_cm-1_per_GPa": 2.6, "kinetic_energy_and_motion": "Ba 46%, O 41%"}, {"frequency_cm-1": 142, "symmetry": "A2", "allowed_in": "infrared", "gruneisen_parameter": 2.1, "slope_cm-1_per_GPa": 3.6, "kinetic_energy_and_motion": "Ba 45%, O 30%, As 23%"}, {"frequency_cm-1": 148, "symmetry": "A2", "allowed_in": "infrared", "gruneisen_parameter": 3.4, "slope_cm-1_per_GPa": 6.0, "kinetic_energy_and_motion": "O 49%, Ba 38%"}, {"frequency_cm-1": 163, "symmetry": "E", "allowed_in": "Raman and infrared", "gruneisen_parameter": 2.3, "slope_cm-1_per_GPa": 4.6, "kinetic_energy_and_motion": "O 53%, As 22%, Ba 22%"}, {"frequency_cm-1": 183, "symmetry": "A1", "allowed_in": "Raman", "gruneisen_parameter": 0.01, "slope_cm-1_per_GPa": 0.0, "kinetic_energy_and_motion": "O 85%"}, {"frequency_cm-1": 192, "symmetry": "E", "allowed_in": "Raman and infrared", "gruneisen_parameter": 0.72, "slope_cm-1_per_GPa": 1.7, "kinetic_energy_and_motion": "O 70%, As 20%"}, {"frequency_cm-1": 207, "symmetry": "E", "allowed_in": "Raman and infrared", "gruneisen_parameter": 0.91, "slope_cm-1_per_GPa": 2.3, "kinetic_energy_and_motion": "O 48%, As 47%"}, {"frequency_cm-1": 243, "symmetry": "A1", "allowed_in": "Raman", "gruneisen_parameter": 1.71, "slope_cm-1_per_GPa": 5.0, "kinetic_energy_and_motion": "O 68%, As 31%"}, {"frequency_cm-1": 250, "symmetry": "E", "allowed_in": "Raman and infrared", "gruneisen_parameter": 0.78, "slope_cm-1_per_GPa": 2.4, "kinetic_energy_and_motion": "O 76%, As 19%"}, {"frequency_cm-1": 283, "symmetry": "A2", "allowed_in": "infrared", "gruneisen_parameter": 0.41, "slope_cm-1_per_GPa": 1.4, "kinetic_energy_and_motion": "O 84%"}, {"frequency_cm-1": 301, "symmetry": "A1", "allowed_in": "Raman", "gruneisen_parameter": 0.18, "slope_cm-1_per_GPa": 0.7, "kinetic_energy_and_motion": "O 89%"}, {"frequency_cm-1": 301, "symmetry": "E", "allowed_in": "Raman and infrared", "gruneisen_parameter": 0.38, "slope_cm-1_per_GPa": 1.4, "kinetic_energy_and_motion": "O 81%, As 16%"}, {"frequency_cm-1": 315, "symmetry": "A1", "allowed_in": "Raman", "gruneisen_parameter": -0.08, "slope_cm-1_per_GPa": -0.3, "kinetic_energy_and_motion": "O 68%, As 32%"}, {"frequency_cm-1": 322, "symmetry": "E", "allowed_in": "Raman and infrared", "gruneisen_parameter": 0.41, "slope_cm-1_per_GPa": 1.6, "kinetic_energy_and_motion": "O 82%"}, {"frequency_cm-1": 356, "symmetry": "E", "allowed_in": "Raman and infrared", "gruneisen_parameter": 0.27, "slope_cm-1_per_GPa": 1.2, "kinetic_energy_and_motion": "O 83%"}, {"frequency_cm-1": 365, "symmetry": "A2", "allowed_in": "infrared", "gruneisen_parameter": 0.69, "slope_cm-1_per_GPa": 3.0, "kinetic_energy_and_motion": "O 66%, As 29%"}, {"frequency_cm-1": 370, "symmetry": "A1", "allowed_in": "Raman", "gruneisen_parameter": 0.52, "slope_cm-1_per_GPa": 2.3, "kinetic_energy_and_motion": "O 90%"}, {"frequency_cm-1": 401, "symmetry": "E", "allowed_in": "Raman and infrared", "gruneisen_parameter": 0.68, "slope_cm-1_per_GPa": 3.3, "kinetic_energy_and_motion": "O 91%"}, {"frequency_cm-1": 420, "symmetry": "E", "allowed_in": "Raman and infrared", "gruneisen_parameter": 0.6, "slope_cm-1_per_GPa": 3.0, "kinetic_energy_and_motion": "O 86%"}, {"frequency_cm-1": 468, "symmetry": "E", "allowed_in": "Raman and infrared", "gruneisen_parameter": 0.43, "slope_cm-1_per_GPa": 2.5, "kinetic_energy_and_motion": "O 79%"}, {"frequency_cm-1": 503, "symmetry": "A2", "allowed_in": "infrared", "gruneisen_parameter": 0.31, "slope_cm-1_per_GPa": 1.9, "kinetic_energy_and_motion": "O 84%"}, {"frequency_cm-1": 540, "symmetry": "A2", "allowed_in": "infrared", "gruneisen_parameter": 0.2, "slope_cm-1_per_GPa": 1.3, "kinetic_energy_and_motion": "O 65%, B 31%"}, {"frequency_cm-1": 600, "symmetry": "E", "allowed_in": "Raman and infrared", "gruneisen_parameter": 0.47, "slope_cm-1_per_GPa": 3.4, "kinetic_energy_and_motion": "O 91%"}, {"frequency_cm-1": 625, "symmetry": "A1", "allowed_in": "Raman", "gruneisen_parameter": 0.29, "slope_cm-1_per_GPa": 2.2, "kinetic_energy_and_motion": "O 100%"}, {"frequency_cm-1": 703, "symmetry": "E", "allowed_in": "Raman and infrared", "gruneisen_parameter": 0.38, "slope_cm-1_per_GPa": 3.2, "kinetic_energy_and_motion": "O 60%, B 36%"}, {"frequency_cm-1": 725, "symmetry": "A2", "allowed_in": "infrared", "gruneisen_parameter": 0.73, "slope_cm-1_per_GPa": 6.4, "kinetic_energy_and_motion": "O 84%"}, {"frequency_cm-1": 755, "symmetry": "E", "allowed_in": "Raman and infrared", "gruneisen_parameter": 0.54, "slope_cm-1_per_GPa": 4.9, "kinetic_energy_and_motion": "O 76%"}, {"frequency_cm-1": 779, "symmetry": "A2", "allowed_in": "infrared", "gruneisen_parameter": 0.54, "slope_cm-1_per_GPa": 5.0, "kinetic_energy_and_motion": "B 85%; stretches B–O"}, {"frequency_cm-1": 812, "symmetry": "E", "allowed_in": "Raman and infrared", "gruneisen_parameter": 0.56, "slope_cm-1_per_GPa": 5.5, "kinetic_energy_and_motion": "B 51%, O 48%; stretches B–O"}, {"frequency_cm-1": 841, "symmetry": "E", "allowed_in": "Raman and infrared", "gruneisen_parameter": 0.84, "slope_cm-1_per_GPa": 8.5, "kinetic_energy_and_motion": "O 83%; stretches B–O"}, {"frequency_cm-1": 863, "symmetry": "A1", "allowed_in": "Raman", "gruneisen_parameter": 0.52, "slope_cm-1_per_GPa": 5.5, "kinetic_energy_and_motion": "O 79%, B 21%"}, {"frequency_cm-1": 888, "symmetry": "A1", "allowed_in": "Raman", "gruneisen_parameter": 0.51, "slope_cm-1_per_GPa": 5.5, "kinetic_energy_and_motion": "O 84%"}, {"frequency_cm-1": 915, "symmetry": "E", "allowed_in": "Raman and infrared", "gruneisen_parameter": 0.54, "slope_cm-1_per_GPa": 6.0, "kinetic_energy_and_motion": "O 77%, As 22%"}, {"frequency_cm-1": 916, "symmetry": "A2", "allowed_in": "infrared", "gruneisen_parameter": 0.49, "slope_cm-1_per_GPa": 5.5, "kinetic_energy_and_motion": "O 77%, As 23%"}, {"frequency_cm-1": 917, "symmetry": "E", "allowed_in": "Raman and infrared", "gruneisen_parameter": 0.5, "slope_cm-1_per_GPa": 5.6, "kinetic_energy_and_motion": "O 67%, B 30%"}, {"frequency_cm-1": 940, "symmetry": "A2", "allowed_in": "infrared", "gruneisen_parameter": 0.68, "slope_cm-1_per_GPa": 7.8, "kinetic_energy_and_motion": "B 50%, O 50%; stretches B–O"}, {"frequency_cm-1": 965, "symmetry": "E", "allowed_in": "Raman and infrared", "gruneisen_parameter": 0.44, "slope_cm-1_per_GPa": 5.2, "kinetic_energy_and_motion": "B 59%, O 39%; stretches B–O"}, {"frequency_cm-1": 987, "symmetry": "A1", "allowed_in": "Raman", "gruneisen_parameter": 0.54, "slope_cm-1_per_GPa": 6.5, "kinetic_energy_and_motion": "B 64%, O 35%; stretches B–O"}, {"frequency_cm-1": 1119, "symmetry": "E", "allowed_in": "Raman and infrared", "gruneisen_parameter": 0.42, "slope_cm-1_per_GPa": 5.7, "kinetic_energy_and_motion": "B 52%, O 47%; stretches B–O"}], "bulk_modulus_GPa": 83, "percent_change_of_axes_for_1_percent_of_volume": {"a": 0.39, "c": 0.23}}, "ground_state": {"method": "r²SCAN", "program": "dft", "energy_above_hull_meV_per_atom": 0, "magnetic_order": "none"}, "notes_on_the_results": {"notes": ["A separate calculation of its harmonic spectrum, by frozen waves, found no imaginary mode at its own wavevectors.", "The remaining notes are on the crystal's structure and ground state.", "The crystal's relaxation began in space group P3_1 with 24 atoms in the primitive cell, and ended within 0.03 Å of the higher symmetry of space group P3_121."]}, "run_times": {"this_property": ["r²SCAN relaxation in a fixed cell, 5 runs (24 atoms, 150 k-points): from 10 s (1 step) to 33 s (6 steps) on 16 vCPUs (AMD EPYC), summing to 98 s.", "r²SCAN DFPT Γ-point phonons with their ground state, 3 runs (24 atoms, 4×4×4 k-mesh): 54 to 58 s each on 16 vCPUs (AMD EPYC), summing to 2.8 min.", "Together these used 71 vCPU-minutes."]}}